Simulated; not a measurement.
{"compound": "Ti(C7H9N)Br4", "formula": "C7H9Br4NTi", "g_per_mol": 474.6, "ligands_with_charges_guessed_from_their_bond_lengths": {"C7H9N": "Cc1cccc(C)n1, bound by 1 N", "Br": "[Br-], bound by 1 Br"}, "crystal": "The start is a measured structure (at 133 K, Hensen et al., 2000, doi:10.1107/S0108270100009811; COD 2011426). As it's used here, it's in C2 and is made of molecules, with 2 C7H9Br4NTi in a primitive cell.", "method": "Plane-wave PAW DFT in VASP 6.6.1, at 520 eV, without spin–orbit coupling. rev-vdW-DF2 relaxed the crystal, with its cell and in its starting symmetry unless a mode at Γ proved clearly unstable, and the free molecule. r²SCAN-D4, r²SCAN+rVV10 and, in all but the dearest crystals, PBE0-D4 are single points on those structures. The compound is taken to stay this crystal and to evaporate whole: melting, other crystal forms, the loss of a ligand and decomposition weren't calculated, so a value doesn't show that it can be sublimed. Each molecule is in a cube that keeps it over 9 Å from its images, with a dipole correction. The crystal's k-mesh is 2×2×2 for its energies, in a primitive cell of 7.6×7.6×11.1 Å. PBE0's exact exchange is cut off at 7 Å in both phases. No larger or smaller molecule was tried in the vapour. Every method shares rev-vdW-DF2's harmonic vibrations. The crystal has no thermal expansion or disorder, which overstates the entropy of sublimation and the pressure. The gas is ideal, with one conformer and any mirror image. Above its melting point the real pressure is the liquid's, which is lower. The vibrations come from finite differences, of 0.015 Å in the gas and 0.015 Å in the crystal, in a cell of 176 atoms at one k-point, with Phonopy and no dipole–dipole correction. Imaginary modes count as real, and none as under 8 cm⁻¹. By our own approximation, each group that can turn has a weak further spring, so that its entropy tends to a free rotor's and doesn't grow without limit.", "known_errors": ["In a check against measurements, rev-vdW-DF2 met our marks for enthalpies and temperatures, but missed our mark for changes between like compounds. They're mostly halides, carbonyls, cyclopentadienyls and β-diketonates, with no amide or alkoxide. Some vibrations, single points and gases' shapes were redone after its first scores.", "On 69 measured crystals the enthalpy's mean error was 13% in rev-vdW-DF2, 13% in r²SCAN-D4, 19% in r²SCAN+rVV10 and 11% in PBE0-D4, with biases of +8%, +3%, +17% and +3%. Part of that is the measurements', as two of one compound differ by 13% on average, in the 39 that have several. In rev-vdW-DF2 the change between 92 like pairs was off by 14 kJ/mol (81% of its mean size), with the right sign in 40 of the 53 changes of 10 kJ/mol or more.", "On 29, the kelvins at which a measured pressure is reached were off by 8%, 12%, 8% and 12%, in that order of methods, and the pressures by a mean 1.0, 1.6, 1.0 and 1.7 powers of ten. For the 16 metal-organics, hypothetical packings included, log10 of the calculated pressure over the measured one averaged +1.2, +1.9, +0.1 and +2.4, and 9 M(acac)3's entropies of sublimation were 12 to 20% too high, which r²SCAN+rVV10's high enthalpies offset.", "Hypothetical packings were off by 24% in 25 enthalpies and 15% in 6 temperatures, in rev-vdW-DF2. The worst temperature, ZrBr4's, was off by -44%.", "A second DFT program, our DFT code, repeated 44 early crystals' static energies on the same structures. It differed by a mean 1.5% in r²SCAN+rVV10, but was always lower in rev-vdW-DF2: by 4 to 7% for compounds with carbon, and by up to 18% for halides.", "In small crystals, 680 eV (six tested) or finer grids (five) moved the static energies by 0.6% at most. Another 3 Å on the least vacuum and the mesh's least repeat (eleven) moved them by up to 0.3%, or 2% in SbI3. A larger cell for the vibrations moved six crystals' entropies by up to 1.6%, and their lowest optical modes by up to 7%, but in 39 whose first cell had forces of over 0.04 eV/Å it moved the entropy by up to 6%, and in 17 of those a low mode by 10 to 58%. ", "For a random 30 early molecules of over 35 atoms, a longer search of the gas's shapes, from another seed, gained at most 0.6 kJ/mol (0.3% of the static energy). "], "spin": {"net_unpaired_electrons": "0", "about": "No other spin of the crystal's own molecule was calculated."}, "sublimation": [{"change": "Ti(C7H9N)Br4, crystal → Ti(C7H9N)Br4, gas", "static_energy_kJ_per_mol": {"rev-vdW-DF2": 119.9, "r²SCAN-D4": 108.3, "r²SCAN+rVV10": 122.0, "PBE0-D4": 115.9, "range": "13.7 kJ/mol, 12% of their mean size"}, "enthalpy_at_298_K_kJ_per_mol": {"rev-vdW-DF2": 115.5, "r²SCAN-D4": 104.0, "r²SCAN+rVV10": 117.7, "PBE0-D4": 111.6, "range": "13.7 kJ/mol, 12% of their mean size"}, "entropy_at_298_K_and_1_bar_J_per_mol_K": 210, "zero_point_change_kJ_per_mol": -2.3}], "vapour_pressure_over_the_crystal": {"°C": [25, 125, 175, 225], "log10_Pa": {"r²SCAN-D4": [-2.3, 2.3, 3.8, 5.0], "r²SCAN+rVV10": [-4.7, 0.5, 2.2, 3.5], "PBE0-D4": [-3.6, 1.3, 2.9, 4.1]}, "K_at_which_it_is_133_Pa_(1_Torr)": {"rev-vdW-DF2": 438, "r²SCAN-D4": 394, "r²SCAN+rVV10": 447, "PBE0-D4": 423, "range": "53 K, 12% of their mean size"}}, "parts_of_the_first_static_energy_kJ_per_mol": {"parting_the_rigid_molecules_in_rev-vdW-DF2": 122.1, "their_relaxing_in_the_gas_in_rev-vdW-DF2": -2.3, "the_D4_term_of_r²SCAN-D4": 58.1, "the_D4_term_of_PBE0-D4": 107.6}, "in_rev-vdW-DF2": {"mean_bonds_Å": {"measured": {"Ti–Br": 2.396, "Ti–N": 2.179}, "relaxed_crystal": {"Ti–Br": 2.414, "Ti–N": 2.189}, "gas": {"Ti–Br": 2.403, "Ti–N": 2.243}}, "crystal": {"density_g_per_cm3": 2.48, "short_contacts_between_molecules_Å": {"Br···H": 2.87, "Br···C": 3.49, "H···H": 2.65}, "lowest_optical_modes_at_Γ_cm-1": "20 25 40 46 47 49 50 50 52 67 73 75", "space_group": "C2", "hall_symbol": "C 2y", "cell_Å_and_degrees": [11.66, 9.838, 11.089, 90.0, 91.967, 90.0], "fractional_sites": "Br 0.3696 0.6475 0.5928; Br 0.8823 0.9577 0.3158; Br 0.3926 0.9339 0.1831; Br 0.3646 0.1241 0.9053; Ti 0.5000 0.4984 0.5000; Ti 0.5000 0.9750 0.0000; N 0.5000 0.2758 0.5000; N 0.5000 0.7525 0.0000; C 0.5000 0.9941 0.5000; C 0.4159 0.0659 0.5592; C 0.4171 0.2076 0.5582; C 0.3285 0.2886 0.6211; C 0.5000 0.4709 0.0000; C 0.9113 0.0427 0.9421; C 0.4125 0.6844 0.9432; C 0.3187 0.7658 0.8826; H 0.5000 0.8830 0.5000; H 0.3483 0.0137 0.6070; H 0.3681 0.3480 0.6960; H 0.2633 0.2215 0.6584; H 0.7843 0.8602 0.5587; H 0.5000 0.3598 0.0000; H 0.8398 0.9906 0.8957; H 0.2769 0.8329 0.9475; H 0.3529 0.8300 0.8106; H 0.7527 0.1989 0.8418"}, "gas": {"Ti(C7H9N)Br4": {"search": "The learned potential OrbMol-v2 relaxed 16 shaken starts, with any groups turned, and no other isomer tried. DFT relaxed the shape that it has in the crystal's start, and the potential's lowest. They ended within 0.3 kJ/mol.", "ligand_atoms_at_bonding_distance": "Ti has 4 Br and 1 N", "dipole_D": 6.85, "symmetry_within_0.3_Å": {"symmetry_number": 2}, "lowest_modes_cm-1": "46 46 58 73 90 102 104 109 119 129 143 156", "structure_Å": "Br 0.868 -1.978 1.489; Br -0.835 -1.536 -1.641; Br -2.300 -0.013 1.262; Br 0.890 1.612 1.536; Ti -0.153 -0.213 0.294; N 0.718 0.999 -1.380; C 1.798 2.501 -3.455; C 2.537 1.489 -2.854; C 0.509 2.747 -2.999; C 1.979 0.745 -1.814; C -0.017 1.983 -1.956; C 2.753 -0.349 -1.149; C -1.402 2.228 -1.446; H 2.222 3.090 -4.270; H 3.552 1.261 -3.180; H -0.106 3.531 -3.441; H 2.873 -0.147 -0.073; H 3.750 -0.444 -1.597; H 2.233 -1.315 -1.252; H -2.025 1.326 -1.556; H -1.878 3.047 -1.999; H -1.385 2.494 -0.377"}}}, "run_times": ["r²SCAN single point on a molecule, to choose its spin, in VASP (22 atoms): 75 s on 16 vCPUs (AMD EPYC).", "rev-vdW-DF2 relaxation of a crystal and its cell in VASP (44 atoms): 263 s on 16 vCPUs (Intel Xeon).", "rev-vdW-DF2 force constants of a crystal by finite differences in VASP, 4 runs (176 atoms): 8,623 to 12,215 s each on 16 vCPUs (AMD EPYC, Intel Xeon).", "phonons and free energies from the force constants, in Phonopy (44 atoms): 2 s on 4 vCPUs (Intel Xeon).", "single points on a crystal, up to r²SCAN+rVV10, in VASP (44 atoms): 227 s on 16 vCPUs (AMD EPYC).", "single points on a crystal, up to PBE0, in VASP (44 atoms): 1,167 s on 16 vCPUs (AMD EPYC).", "rev-vdW-DF2 single point on a molecule in its crystal's shape, in VASP, 2 runs (22 atoms): 104 to 113 s each on 16 vCPUs (AMD EPYC).", "a search of a molecule's shapes, with the learned potential OrbMol-v2 (22 atoms): 22 s on 8 vCPUs (AMD EPYC).", "rev-vdW-DF2 relaxation of a molecule in VASP, 2 runs (22 atoms): 279 to 504 s each on 16 vCPUs (AMD EPYC, Intel Xeon).", "rev-vdW-DF2 force constants of a molecule by finite differences in VASP, 2 runs (22 atoms): 919 to 927 s each on 16 vCPUs (AMD EPYC).", "single points on a molecule, up to r²SCAN+rVV10, in VASP (22 atoms): 501 s on 16 vCPUs (Intel Xeon).", "single points on a molecule, up to PBE0, in VASP (22 atoms): 250 s on 16 vCPUs (AMD EPYC)."]}